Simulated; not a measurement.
{"formula": "BiCl3", "space_group": "P-31m", "property": "refractive index and optical absorption", "method": {"name": "r²SCAN+rVV10 by independent particles, moved to HSE06's gap, without excitons, local fields, phonons or spin–orbit coupling", "program": "dft", "known_error": "In our tests on 54 crystals with direct gaps over 1.2 eV, it missed the refractive index measured below the gap by 3% on average, while Abbe numbers were about a quarter too high, and absorption near the edge was often only half the measured."}, "notes": ["Local fields would lower the index and the absorption most for light polarised perpendicular to its layers. In our tests on four layered semiconductors, that index less the one within the layers was 0.2 to 0.6 too high, so a large birefringence may be half the real one, and a small one many times too small or of the wrong sign. If p, d or f levels of Bi form a band edge, spin–orbit coupling mixes them, which can brighten a weak or forbidden transition, though not one that parity forbids, and can shrink the spread between polarisations.", "The onsets share the error of HSE06's gap. In our tests on 56 compounds of Tl, Pb or Bi, HSE06 without spin–orbit coupling missed the measured gap by 0.5 eV on average, and was usually too wide.", "The remaining notes are on the crystal's structure and ground state.", "Without spin–orbit coupling, the gap in r²SCAN+rVV10 of a compound of Pb, Bi or Po can be far wider than the real one, as it is in PbTe and Bi₂Te₃.", "With spin–orbit coupling a gap in r²SCAN+rVV10 is usually too narrow, so it needn't be nearer the real one than the gap without."], "caution": "Some of these results are doubtful; see the notes after them.", "values": {"refractive_index_at_long_wavelengths": 2.06, "electronic_permittivity": 4.26, "refractive_index_at_589_nm": 2.15, "refractive_index_at_589_nm_by_polarisation": {"across c": 2.17, "along c": 2.1}, "birefringence_at_long_wavelengths": 0.063, "birefringence_at_589_nm": 0.072, "abbe_number": 18, "onset_of_direct_absorption_at_1_per_μm_eV": 4.1, "onset_above_band_gap_eV": 0.17, "onset_of_direct_absorption_at_10_per_μm_eV": 4.46, "direct_absorption_at_589_nm_per_μm": 0, "efficiency_of_an_ideal_solar_cell_0.5_μm_thick_by_direct_absorption_percent": 0.0}, "structure": {"cell": {"a": 6.895, "c": 6.009}, "sites": [["Bi", "2c", "1/3", "2/3", 0], ["Cl", "6k", 0.3447, 0, 0.2541]], "relaxed_in": "r²SCAN+rVV10", "starting_structure": "a calculated one from the Open Quantum Materials Database"}, "ground_state": {"method": "r²SCAN+rVV10", "program": "dft", "energy_above_hull_meV_per_atom": 33, "magnetic_order": "none"}, "notes_on_the_results": {"notes": ["Every transition is moved up by 0.53 eV, which makes the least direct gap 3.93 eV, as in HSE06. That is also its band gap.", "The transition across r²SCAN+rVV10's least direct gap, at A, is forbidden or nearly so: its Kane energy 2|p|²/m is under 0.01 eV. The first transition at that point whose mean Kane energy is 1 eV or more lies 1.07 eV higher.", "Some polarisation reaches 1 per μm at 4.02 eV, and at 4.34 eV all of them do, a spread of 0.32 eV. By axis, it is first reached at 4.34 eV across c and 4.02 eV along c.", "Up to 11 eV, the mean ε₂, smoothed by 0.1 eV, has a peak of 11 at 6.0 eV.", "Spin–orbit coupling, which is left out, narrows the least direct gap by 0.93 eV, and may move the onsets by as much. A solar cell's efficiency could be far from this one.", "The remaining notes are on the crystal's structure and ground state.", "The crystal lies 33 meV per atom above another structure of this formula, one from our own calculations in space group Cmc2_1.", "Another structure of this formula, one from the Materials Project in space group Pnma, lies 23 meV per atom below the crystal."]}, "run_times": {"this_property": ["HSE06 single point with band energies (8 atoms, 3×3×3 k-mesh, bands at 4 k-points): 20 s on 16 vCPUs (Intel Xeon).", "r²SCAN+rVV10 single point with independent-particle optics (8 atoms, 80 k-points, 80 bands, k·p interpolation between the k-points): 33 s on 4 vCPUs (Intel Xeon).", "r²SCAN+rVV10 single point with independent-particle optics (8 atoms, 80 k-points, 1 k-point for the optics, 19 empty bands): 18 s on 4 vCPUs (Intel Xeon).", "Together these used 8.7 vCPU-minutes."]}}